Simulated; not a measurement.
{"formula": "Cd4OS3", "space_group": "Pmn2_1", "property": "point defect", "of": {"defect": "V on Cd's site", "site": ["Cd", "2a", 0, 0.8214, 0.4485]}, "method": {"name": "HSE06 supercell at one k-point, with the atoms held where r²SCAN left them after a search in PBEsol, and corrected for its size", "program": "VASP 6.6.1, with our DFT code for the band gap and the permittivities, and pydefect 0.10.1 for the correction", "known_error": "Twelve levels of V to Ni in five semiconductors, none an oxide or halide, lay 0.2 eV too near the valence band on average and up to 0.75."}, "notes": ["VASP then ran HSE06 on four of the defect's structures and on the perfect cell, with the atoms held. Those are the states that were stable in r²SCAN or might become so, with any other spin that lay lowest in PBEsol but that neither of the two could hold, and the hybrid hasn't tested any other charge. The valence-band top is the perfect cell's highest level, moved by r²SCAN's step from its k-point to the true top, and the gap of 1.8 eV is HSE06's by our DFT code.", "Where V has a partly filled d or f shell, its levels are less sure, since its structures and spins come from semilocal functionals, and a hybrid too can misplace such a shell.", "Only the nearest neighbours are listed, so longer bonds may be left out.", "The remaining notes are on the crystal's structure and ground state.", "The gap of an oxide of Zn, Cd, In or tetravalent Sn in r²SCAN is often half the real one."], "caution": "Some of these results are doubtful; see the notes after them.", "structure": {"cell": {"a": 8.03, "b": 6.96, "c": 6.507}, "sites": [["Cd", "2a", 0, 0.1262, 0], ["Cd", "2a", 0, 0.8214, 0.4485], ["Cd", "4b", 0.2285, 0.6793, 0.0023], ["O", "2a", 0, 0.8263, 0.1096], ["S", "2a", 0, 0.1543, 0.6091], ["S", "4b", 0.2465, 0.3294, 0.1117]], "relaxed_in": "r²SCAN", "starting_structure": "a calculated one from the Alexandria database"}, "values": {"host_band_gap_eV": 1.77, "stable_charges": [2, 1, 0], "further_charges_may_be_stable": true, "transition_levels": [{"charges": "+2/+1", "above_valence_band_eV": 0.47, "below_conduction_band_eV": 1.3}, {"charges": "+1/0", "above_valence_band_eV": null, "below_conduction_band_eV": null}]}, "ground_state": {"method": "r²SCAN", "program": "our DFT code", "energy_above_hull_meV_per_atom": 37, "magnetic_order": "none"}, "notes_on_the_results": {"notes": ["Charges from +3 to −1 were calculated, in a supercell of 48 atoms whose images lie 9.5 Å apart. There, at one mean-value k-point, away from Γ, VASP relaxed 29 defect structures with PBEsol, and then, with r²SCAN, the best at each charge that the defect held. A relaxation stops, often at its first step in the second functional, once it is predicted to gain under 4 meV more in the first or 8 meV in the second, and that gain is counted. One that runs out of steps may have up to 50 meV left. The size correction (after Kumagai and Oba) uses a static permittivity of 9.5 to 10.3 by axis. Of three sites it is on the one that is lowest at a charge of +3, by 0.20 and 0.22 eV in PBEsol. Its other charges were started only there, and on another site its levels may differ.", "As the Fermi level rises through the gap, the defect's charge goes from +2 to +1, then 0. (+2/+1) lies 0.47 eV above the valence-band top and 1.30 eV below the conduction-band bottom. (+1/0) isn't settled: at a charge of 0, a further electron may well be held like the one before it, but this method can't show by how much. It isn't known whether the defect can turn negative.", "Counting from the valence-band top, the study from r²SCAN's energies, in the same gap, has (+3/+2) at 0.30 eV; (+2/+1) at 0.72 eV; (+1/0) not settled.", "At a charge of +2, with one unpaired electron and 88% of the atoms' spin on one V, it has 1 O at 1.69 Å and 3 S at 2.30 Å, where Cd had 1 O at 2.21 Å and 3 S at 2.53 Å. At a charge of +1, with two unpaired electrons and 93% of the atoms' spin on one V, it has 1 O at 1.83 Å and 3 S at 2.36 Å, where Cd had 1 O at 2.21 Å and 3 S at 2.53 Å.", "These further numbers aren't settled. By HSE06's own states, at +3, +2, +1 and 0, (+1/0) lies 0.48 eV inside the conduction band."]}, "run_times": {"this_property": ["Our DFT code, r²SCAN single point (16 atoms, 36 k-points): 18 s on 4 vCPUs (AMD EPYC).", "Our DFT code, HSE06 single point (16 atoms, 54 k-points): 3.5 min on 16 vCPUs (AMD EPYC).", "Our DFT code, r²SCAN single point with band energies (16 atoms, 54 k-points, bands at 4 k-points): 21 s on 4 vCPUs (AMD EPYC).", "Our DFT code, r²SCAN DFPT Γ-point phonons, permittivity and Born charges with their ground state (16 atoms, 72 k-points, 336-point k-mesh for the density and further k-points of its own for the field's response): 6.7 min on 16 vCPUs (AMD EPYC).", "pydefect, finite-size charge corrections, 32 runs: 2 to 3 s each on 4 vCPUs, summing to 79 s.", "Its runs, timed or not, include those on the perfect crystal, and the semilocal search for the defect's structures."]}}